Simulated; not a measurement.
{"material": "amorphous SiO₂/largely crystalline HfO₂ with an oxide layer of 75% Mg and 25% Li", "family": "dipole layers between amorphous silica and largely crystalline hafnia", "design": {"dopant": "Mg", "codopant": "Li", "share": 25}, "added_cations_1e14_per_cm2": {"Li": 1.81, "Mg": 5.44}, "method": "Learned potentials made this structure. NEP89 quenched the two films, and PET-MAD relaxed them, and then, with every mass set to 25 u, melted the middle of the stack at 5000 K, held it at 3200 K for 4.5 ps, cooled it to 1400 K in 9 ps and then to 100 K, and relaxed it. r²SCAN at 500 eV (PAW, Γ point, dipole correction) then relaxed it for up to 12 steps, towards 0.12 eV/Å. Atoms tagged 0 stayed where the potentials put them, and those tagged 2 moved as one body. The undoped stacks' and crystalline oxides' values were calculated beforehand in the DFT code, with the same PAW files. A threshold shift is the vacuum step of a blank, which is the same stack with a layer of HfO₂, less this stack's.", "check_against_measurements": "This method missed its check: for six elements, differences between mean shifts were 0.32 V off, where 0.25 was allowed and predicting no change gives 0.44. That supports a large change's direction, and not its size. The other quantities are unchecked. No measured shift was compared for Li.", "limits": "There is no silicon channel, gate metal or fixed charge, and the layer was put at the interface by hand. The potentials have no explicit long-range electrostatics. PET-MAD's energies favour large dipoles more than r²SCAN's do, so it probably exaggerates differences between layers. The slab's free faces can set its gap. The melt's height is fixed by an assumed volume for each oxide, which the added thickness mostly repeats.", "note": "This is one small glass. Its step scatters from glass to glass by 0.6 to 1.2 V, depending on the layer, so only the mean of many is a prediction. A state's shares are as the DFT code divides it among the atoms, and another division would give other shares.", "zero_of_the_shifts": "The blank only adds HfO₂ to HfO₂, which should shift nothing, yet its vacuum step lies 0.26 ± 0.05 V from that of the stack with no layer, for an unknown cause. So the zero of these shifts is unsure by about that much, and those from the blank were mostly more negative than the measured ones.", "threshold_shift_of_all_cells_V": {"mean": -0.521, "standard_error": 0.086, "cells": 126, "mean_from_the_stack_with_no_layer": -0.262}, "r2SCAN": {"vacuum_step_hafnia_less_silica_eV": -1.373, "slab_gap_eV": 3.798, "highest_filled_state_shares": {"Si": 0.04, "O": 0.94, "Hf": 0.0, "Mg": 0.01, "Li": 0.0}, "lowest_empty_state_shares": {"Si": 0.0, "O": 0.47, "Hf": 0.53, "Mg": 0.0, "Li": 0.0}, "threshold_shift_V": -0.167, "largest_force_left_eV_per_angstrom": 0.086, "dopants": {"Li": {"effective_coordination_number": 2.98, "oxygen_bond_angstrom": 2.006, "share_of_its_oxygens_on_Si": 0.67, "share_of_its_oxygens_on_Hf": 0.33}, "Mg": {"effective_coordination_number": 4.16, "oxygen_bond_angstrom": 2.033, "share_of_its_oxygens_on_Si": 0.65, "share_of_its_oxygens_on_Hf": 0.57}}, "Si_O_Si_bridges": 38, "oxygens_on_one_Si": 20, "O_O_bonds": 0}, "structure_from_the_learned_potentials": {"cell_angstrom": [10.5, 10.5, 28.0], "elements": "Si O Si O O O O Si Si Si O Si Si O O O O O Si O O O Si Si O O Si O O Si Si O Si O O O O O Si O O Si O O O O O Si Si O O O O Si Si O O O O O O Si Si O O O O Si O Si O O O Hf Hf O Hf Hf O Hf Hf O O O O O O O O O Hf Hf Hf O O O O O O O Hf Hf Hf Hf O O O O Hf O O O Hf O O Hf O O O O O Hf O O O O O Hf O O O O Hf O Hf Hf Hf Hf O O O O O Hf O O Mg Mg O O O Mg Mg Mg Mg O Li Li O", "tags": "111110010000110110011101010101100001001110000101001011000001110010111011222111211211211111222111121211121212111112122212112122121112111112111221111111111111111", "positions_angstrom": [[6.444, 6.994, 9.609], [4.051, 5.702, 14.342], [1.803, 4.574, 10.701], [3.447, 0.796, 12.02], [7.417, 0.594, 9.938], [4.228, 0.771, 5.988], [3.615, 0.023, 8.343], [10.001, 6.302, 10.051], [8.544, 1.323, 6.104], [1.654, 8.799, 6.608], [7.317, 7.693, 6.086], [6.32, 3.353, 6.14], [7.662, 4.661, 10.952], [7.099, 3.359, 10.174], [10.498, 6.438, 8.53], [6.632, 5.92, 10.832], [9.045, 4.977, 10.215], [3.289, 8.769, 6.439], [4.272, 9.977, 6.958], [6.529, 8.445, 10.22], [6.0, 1.034, 14.777], [1.043, 9.549, 11.568], [1.027, 1.058, 5.82], [5.832, 3.019, 9.208], [3.034, 5.487, 8.005], [4.923, 1.958, 10.046], [7.544, 6.204, 6.728], [9.381, 7.625, 10.579], [8.376, 9.32, 7.969], [4.816, 1.505, 11.623], [8.873, 5.425, 13.636], [3.107, 3.1, 7.114], [0.102, 6.146, 6.95], [7.594, 2.522, 5.556], [7.888, 10.376, 5.688], [8.832, 1.442, 17.911], [9.104, 5.886, 6.421], [1.35, 9.315, 8.15], [2.016, 0.932, 15.441], [9.848, 0.125, 9.825], [0.811, 5.849, 10.921], [2.081, 4.222, 7.65], [1.308, 1.248, 7.425], [0.946, 4.78, 6.642], [2.177, 1.953, 5.041], [1.846, 3.653, 11.962], [8.712, 1.345, 7.749], [7.46, 0.425, 11.561], [7.343, 9.203, 6.689], [6.665, 4.953, 6.148], [8.662, 1.943, 14.903], [1.139, 9.95, 5.561], [5.845, 0.176, 11.83], [4.024, 5.597, 9.249], [8.544, 0.18, 8.873], [5.803, 9.532, 7.08], [6.145, 2.661, 7.619], [0.892, 7.412, 6.3], [7.179, 6.339, 8.307], [0.027, 1.369, 12.169], [1.584, 3.882, 9.204], [0.493, 0.454, 10.929], [2.012, 0.276, 8.537], [4.918, 3.121, 5.303], [3.265, 5.455, 10.699], [10.025, 1.533, 5.459], [1.74, 0.916, 9.968], [4.765, 5.075, 15.635], [5.049, 4.402, 9.086], [3.613, 2.255, 5.814], [4.821, 6.994, 9.184], [7.856, 1.701, 12.464], [1.957, 9.512, 21.11], [8.963, 7.84, 22.24], [0.224, 5.404, 20.632], [0.375, 8.79, 18.517], [8.962, 2.462, 19.994], [5.268, 9.796, 15.325], [8.972, 4.414, 21.137], [7.518, 5.364, 16.719], [5.411, 7.491, 18.352], [7.213, 6.595, 22.368], [7.824, 5.916, 14.828], [7.258, 0.954, 19.855], [5.461, 1.448, 21.814], [1.981, 1.908, 18.041], [1.67, 7.083, 16.319], [6.38, 8.519, 14.153], [3.747, 6.249, 18.699], [7.41, 8.859, 18.777], [3.704, 0.113, 21.647], [7.205, 0.112, 21.658], [5.46, 7.849, 22.233], [5.587, 1.666, 18.05], [3.78, 3.446, 19.525], [1.669, 0.083, 14.083], [0.132, 6.166, 18.731], [3.715, 9.035, 22.95], [9.179, 6.974, 13.272], [8.963, 1.444, 21.83], [9.145, 7.792, 18.608], [2.818, 9.528, 12.645], [8.229, 8.152, 14.943], [3.723, 5.407, 20.63], [3.558, 1.136, 15.792], [1.962, 1.448, 21.812], [8.979, 4.108, 16.956], [1.952, 6.941, 20.433], [1.389, 8.615, 15.084], [3.422, 0.787, 19.784], [7.644, 9.793, 16.104], [3.542, 9.054, 14.629], [1.979, 2.541, 20.04], [5.474, 4.421, 21.127], [7.878, 4.52, 12.594], [0.202, 0.11, 21.657], [5.454, 6.94, 20.428], [3.713, 6.593, 22.371], [10.068, 4.456, 14.027], [0.209, 9.03, 22.958], [1.711, 7.744, 13.31], [1.829, 10.399, 18.563], [7.202, 9.033, 22.959], [9.952, 9.149, 14.531], [1.972, 4.418, 21.128], [0.214, 6.589, 22.377], [7.256, 3.51, 19.564], [7.228, 5.405, 20.63], [0.182, 3.443, 19.599], [5.384, 9.257, 17.26], [3.071, 8.817, 18.426], [5.462, 9.513, 21.098], [6.76, 2.584, 13.973], [4.185, 8.246, 11.924], [7.07, 0.168, 17.864], [9.743, 2.422, 16.42], [5.546, 2.475, 19.966], [1.959, 7.844, 22.239], [1.381, 10.3, 16.512], [8.634, 7.196, 16.744], [0.365, 0.836, 19.799], [8.966, 6.937, 20.432], [8.957, 9.508, 21.113], [1.913, 7.213, 18.331], [5.527, 6.284, 16.608], [6.145, 4.09, 15.47], [10.217, 8.197, 12.199], [9.303, 0.503, 13.553], [8.252, 9.714, 12.295], [7.125, 6.143, 18.639], [3.664, 4.268, 16.47], [3.823, 2.466, 17.266], [3.401, 6.548, 12.712], [6.218, 8.599, 12.165], [0.609, 2.989, 13.221], [1.014, 2.238, 15.289], [4.634, 8.782, 10.016], [2.296, 5.365, 15.554], [5.309, 2.689, 12.601]]}, "structure_after_r2SCAN": {"cell_angstrom": [10.5, 10.5, 28.0], "elements": "Si O Si O O O O Si Si Si O Si Si O O O O O Si O O O Si Si O O Si O O Si Si O Si O O O O O Si O O Si O O O O O Si Si O O O O Si Si O O O O O O Si Si O O O O Si O Si O O O Hf Hf O Hf Hf O Hf Hf O O O O O O O O O Hf Hf Hf O O O O O O O Hf Hf Hf Hf O O O O Hf O O O Hf O O Hf O O O O O Hf O O O O O Hf O O O O Hf O Hf Hf Hf Hf O O O O O Hf O O Mg Mg O O O Mg Mg Mg Mg O Li Li O", "tags": "111110010000110110011101010101100001001110000101001011000001110010111011222111211211211111222111121211121212111112122212112122121112111112111221111111111111111", "positions_angstrom": [[6.462, 6.904, 9.64], [3.784, 5.396, 14.151], [1.709, 4.457, 10.681], [3.401, 0.575, 11.984], [7.406, 0.498, 9.948], [4.228, 0.771, 5.988], [3.615, 0.023, 8.343], [9.901, 6.136, 9.981], [8.544, 1.323, 6.104], [1.654, 8.799, 6.608], [7.317, 7.693, 6.086], [6.32, 3.353, 6.14], [7.695, 4.513, 10.84], [7.04, 3.207, 10.169], [10.498, 6.438, 8.53], [6.663, 5.784, 10.818], [8.981, 4.787, 9.924], [3.289, 8.769, 6.439], [4.272, 9.977, 6.958], [6.485, 8.366, 10.224], [5.885, 0.756, 14.775], [0.935, 9.397, 11.422], [1.027, 1.058, 5.82], [5.77, 2.903, 9.213], [3.034, 5.487, 8.005], [4.89, 1.791, 10.018], [7.544, 6.204, 6.728], [9.158, 7.375, 10.564], [8.376, 9.32, 7.969], [4.763, 1.306, 11.584], [8.892, 5.203, 13.582], [3.107, 3.1, 7.114], [0.102, 6.146, 6.95], [7.594, 2.522, 5.556], [7.888, 10.376, 5.688], [8.627, 1.184, 17.782], [9.104, 5.886, 6.421], [1.35, 9.315, 8.15], [1.833, 0.556, 15.332], [9.852, 0.091, 9.776], [0.652, 5.668, 10.92], [2.081, 4.222, 7.65], [1.308, 1.248, 7.425], [0.946, 4.78, 6.642], [2.177, 1.953, 5.041], [1.772, 3.515, 11.926], [8.712, 1.345, 7.749], [7.42, 0.234, 11.555], [7.343, 9.203, 6.689], [6.665, 4.953, 6.148], [8.559, 1.728, 14.904], [1.139, 9.95, 5.561], [5.802, -0.01, 11.795], [3.984, 5.514, 9.284], [8.544, 0.18, 8.873], [5.803, 9.532, 7.08], [6.145, 2.661, 7.619], [0.892, 7.412, 6.3], [7.179, 6.339, 8.307], [-0.028, 1.223, 12.158], [1.555, 3.82, 9.166], [0.467, 0.37, 10.895], [2.012, 0.276, 8.537], [4.918, 3.121, 5.303], [3.139, 5.388, 10.69], [10.025, 1.533, 5.459], [1.724, 0.887, 9.98], [4.46, 4.752, 15.449], [4.935, 4.259, 9.179], [3.613, 2.255, 5.814], [4.83, 6.869, 9.234], [7.79, 1.488, 12.492], [1.676, 9.046, 20.878], [8.682, 7.374, 22.008], [-0.057, 4.938, 20.4], [0.216, 8.292, 18.316], [8.65, 2.05, 19.794], [4.999, 9.531, 15.212], [8.692, 3.948, 20.906], [7.229, 5.112, 16.519], [4.892, 7.122, 18.155], [6.933, 6.129, 22.136], [7.662, 5.601, 14.616], [6.975, 0.589, 19.663], [5.18, 0.982, 21.583], [1.717, 1.429, 17.823], [1.426, 6.648, 16.064], [6.206, 8.288, 14.069], [3.413, 5.694, 18.47], [7.376, 8.67, 18.605], [3.423, -0.354, 21.415], [6.924, -0.354, 21.427], [5.18, 7.382, 22.002], [5.334, 1.303, 17.839], [3.486, 2.97, 19.292], [1.498, -0.229, 13.944], [-0.119, 5.66, 18.497], [3.435, 8.568, 22.718], [9.232, 6.756, 13.29], [8.683, 0.978, 21.598], [8.872, 7.423, 18.429], [2.676, 9.31, 12.506], [8.08, 7.922, 14.795], [3.443, 4.941, 20.398], [3.395, 0.729, 15.647], [1.682, 0.982, 21.58], [8.664, 3.856, 16.827], [1.671, 6.475, 20.202], [1.209, 8.234, 14.882], [3.18, 0.292, 19.547], [7.609, 9.526, 15.96], [3.353, 8.71, 14.477], [1.686, 2.069, 19.81], [5.193, 3.955, 20.895], [8.092, 4.32, 12.414], [-0.078, -0.356, 21.426], [5.173, 6.474, 20.196], [3.432, 6.127, 22.139], [10.097, 4.279, 14.106], [-0.072, 8.564, 22.727], [1.564, 7.511, 13.072], [1.654, 9.887, 18.387], [6.922, 8.567, 22.727], [9.823, 8.927, 14.43], [1.692, 3.952, 20.897], [-0.067, 6.123, 22.145], [6.966, 3.105, 19.332], [6.948, 4.938, 20.398], [-0.094, 2.974, 19.344], [5.239, 8.904, 17.082], [2.966, 8.223, 18.234], [5.182, 9.047, 20.866], [6.647, 2.298, 13.993], [4.075, 8.071, 11.8], [6.91, -0.142, 17.637], [9.627, 2.24, 16.403], [5.277, 2.035, 19.751], [1.679, 7.378, 22.007], [1.286, 9.84, 16.352], [8.381, 6.901, 16.559], [0.165, 0.32, 19.562], [8.685, 6.471, 20.2], [8.676, 9.042, 20.881], [1.598, 6.678, 18.068], [5.165, 5.97, 16.43], [5.884, 3.828, 15.332], [10.025, 8.089, 12.093], [9.275, 0.305, 13.563], [8.224, 9.511, 12.267], [6.862, 5.819, 18.441], [3.351, 3.88, 16.207], [3.576, 2.121, 17.091], [3.254, 6.367, 12.568], [6.046, 8.438, 12.122], [0.554, 2.801, 13.193], [0.861, 1.884, 15.209], [4.598, 8.656, 9.945], [1.948, 4.953, 15.16], [5.235, 2.466, 12.596]]}, "run_times": ["melt and quench of 2 cells with the learned potential PET-MAD, 64 runs (159 atoms): 2,486 to 4,878 s each on 4 vCPUs (AMD EPYC, Intel Xeon).", "r²SCAN relaxation, 127 runs (159 atoms): 87 to 1,360 s each on 16 vCPUs (AMD EPYC, Intel Xeon).", "HSE06 single point, 4 runs (159 atoms): 569 to 758 s each on 16 vCPUs (Intel Xeon)."]}